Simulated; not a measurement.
{"material": "amorphous SiO₂/largely crystalline HfO₂ with an oxide layer of 75% P and 25% Al", "family": "dipole layers between amorphous silica and largely crystalline hafnia", "design": {"dopant": "P", "codopant": "Al", "share": 25}, "added_cations_1e14_per_cm2": {"Al": 1.81, "P": 5.44}, "method": "Learned potentials made this structure. NEP89 quenched the two films, and PET-MAD relaxed them, and then, with every mass set to 25 u, melted the middle of the stack at 5000 K, held it at 3200 K for 4.5 ps, cooled it to 1400 K in 9 ps and then to 100 K, and relaxed it. r²SCAN at 500 eV (PAW, Γ point, dipole correction) then relaxed it for up to 12 steps, towards 0.12 eV/Å. Atoms tagged 0 stayed where the potentials put them, and those tagged 2 moved as one body. The undoped stacks' and crystalline oxides' values were calculated beforehand in the DFT code, with the same PAW files. A threshold shift is the vacuum step of a blank, which is the same stack with a layer of HfO₂, less this stack's. In trials with P alone, no chain of bonds joined the silica to the hafnia in 3 of 16 cells. The shift of such a cell is that of two separate faces with the oxide between them, and not of a bonded gate stack.", "check_against_measurements": "This method missed its check: for six elements, differences between mean shifts were 0.32 V off, where 0.25 was allowed and predicting no change gives 0.44. That supports a large change's direction, and not its size. The other quantities are unchecked. Measured with Al alone, in other stacks: +40 mV for each 10¹⁴/cm² (Suarez-Segovia et al., IEEE Electron Device Letters), and +0.12 V for 0.56 nm of its oxide (Zheng et al., IEEE Transactions on Electron Devices, 2022). No measured shift was compared for P.", "limits": "There is no silicon channel, gate metal or fixed charge, and the layer was put at the interface by hand. The potentials have no explicit long-range electrostatics. PET-MAD's energies favour large dipoles more than r²SCAN's do, so it probably exaggerates differences between layers. The slab's free faces can set its gap. The melt's height is fixed by an assumed volume for each oxide, which the added thickness mostly repeats.", "note": "This is one small glass. Its step scatters from glass to glass by 0.6 to 1.2 V, depending on the layer, so only the mean of many is a prediction. A state's shares are as the DFT code divides it among the atoms, and another division would give other shares.", "zero_of_the_shifts": "The blank only adds HfO₂ to HfO₂, which should shift nothing, yet its vacuum step lies 0.26 ± 0.05 V from that of the stack with no layer, for an unknown cause. So the zero of these shifts is unsure by about that much, and those from the blank were mostly more negative than the measured ones.", "threshold_shift_of_all_cells_V": {"mean": -0.291, "standard_error": 0.093, "cells": 126, "mean_from_the_stack_with_no_layer": -0.027}, "r2SCAN": {"vacuum_step_hafnia_less_silica_eV": -1.441, "slab_gap_eV": 3.5, "highest_filled_state_shares": {"O": 0.92, "Si": 0.0, "Hf": 0.02, "Al": 0.0, "P": 0.06}, "lowest_empty_state_shares": {"O": 0.42, "Si": 0.0, "Hf": 0.57, "Al": 0.0, "P": 0.0}, "threshold_shift_V": 0.414, "largest_force_left_eV_per_angstrom": 0.119, "dopants": {"Al": {"effective_coordination_number": 3.91, "oxygen_bond_angstrom": 1.767, "share_of_its_oxygens_on_Si": 0.0, "share_of_its_oxygens_on_Hf": 0.75}, "P": {"effective_coordination_number": 3.9, "oxygen_bond_angstrom": 1.538, "share_of_its_oxygens_on_Si": 0.21, "share_of_its_oxygens_on_Hf": 0.62}}, "Si_O_Si_bridges": 45, "oxygens_on_one_Si": 6, "O_O_bonds": 0}, "structure_from_the_learned_potentials": {"cell_angstrom": [10.5, 10.5, 30.0], "elements": "O Si O Si O O O O O O Si O Si O O O O Si O Si O O O Si O O Si O O O O Si Si Si O O Si O Si O O O O O O O Si Si Si O Si O Si Si O Si O O O O Si O Si Si O O O O O O Si O O Hf O O O O O O O Hf O O Hf O O Hf Hf Hf Hf O O O O O Hf O O O O O Hf O Hf Hf Hf O Hf O Hf Hf O O O Hf O Hf Hf O O O O Hf O O O O O O Hf O O Hf O O Hf O O Hf Hf O O O O O O O O Al P O Al O P P O P P O O O O O P O O O O O", "tags": "10001100010110110101101110011001111100011100111000100111100001000000010011211212221112221112221121211221212112211211211221221222211222112112221111111111111111111111111111", "positions_angstrom": [[1.415, 3.208, 10.32], [8.499, 0.38, 6.48], [6.005, 5.307, 8.073], [9.253, 5.872, 7.015], [10.154, 1.799, 12.512], [7.123, 3.764, 9.783], [2.183, 1.842, 8.261], [8.112, 10.235, 7.923], [0.698, 2.908, 6.341], [6.34, 9.03, 9.525], [9.8, 2.844, 7.188], [8.286, 5.958, 10.611], [1.012, 1.94, 9.387], [5.594, 0.103, 7.454], [3.421, 3.83, 12.208], [10.017, 6.272, 16.433], [1.512, 9.627, 7.93], [5.87, 0.827, 11.278], [10.091, 1.973, 8.524], [9.134, 7.107, 9.9], [4.536, 3.916, 9.995], [7.318, 10.379, 5.468], [6.26, 1.037, 9.714], [4.922, 3.746, 11.584], [7.033, 10.194, 11.673], [7.854, 5.862, 6.183], [1.434, 7.113, 6.166], [0.524, 9.835, 12.63], [2.604, 8.14, 9.921], [1.994, 0.681, 5.901], [9.397, 4.352, 7.554], [1.584, 8.841, 13.332], [0.813, 0.812, 12.038], [1.955, 4.18, 11.516], [1.795, 7.563, 12.412], [2.26, 1.329, 12.609], [5.011, 2.874, 6.265], [5.503, 6.865, 5.965], [4.252, 7.87, 5.973], [0.161, 7.188, 10.359], [2.941, 9.616, 13.677], [0.893, 0.698, 10.417], [9.069, 6.907, 8.279], [4.816, 9.271, 5.257], [2.189, 5.615, 10.809], [4.483, 0.143, 11.788], [7.552, 4.617, 11.103], [2.5, 8.381, 8.321], [2.096, 2.129, 6.657], [8.59, 2.023, 6.458], [3.564, 0.476, 13.084], [5.71, 4.23, 5.684], [5.738, 3.947, 8.949], [1.691, 7.136, 10.85], [8.663, 3.818, 11.924], [9.856, 3.35, 12.904], [0.756, 4.18, 12.627], [1.685, 7.072, 7.786], [0.053, 6.23, 6.047], [9.991, 10.393, 6.174], [1.025, 9.971, 6.4], [6.123, 4.806, 11.919], [6.66, 10.376, 8.636], [6.28, 5.552, 6.472], [3.852, 8.416, 7.44], [5.303, 1.534, 5.383], [3.381, 3.003, 6.231], [5.571, 2.79, 7.81], [1.128, 8.597, 5.571], [3.967, 3.591, 15.071], [5.718, 0.02, 5.831], [2.946, 6.941, 5.48], [7.06, 3.548, 17.565], [8.518, 7.28, 17.391], [6.427, 9.199, 22.923], [5.901, 4.485, 19.623], [3.826, 4.518, 17.815], [6.425, 3.952, 22.924], [1.238, 7.745, 20.473], [8.178, 3.626, 24.735], [8.177, 8.877, 24.736], [4.675, 5.066, 23.218], [4.839, 1.912, 16.665], [1.168, 0.145, 21.117], [10.034, 1.479, 20.485], [9.926, 9.2, 22.92], [1.184, 1.184, 24.683], [8.176, 10.315, 23.21], [2.276, 4.264, 19.594], [2.872, 1.137, 20.649], [8.148, 2.898, 15.953], [9.929, 1.225, 22.729], [4.678, 1.184, 24.682], [2.923, 3.953, 22.925], [1.282, 2.408, 19.927], [1.681, 9.12, 17.17], [4.677, 10.314, 23.211], [6.97, 6.44, 18.396], [1.174, 3.624, 24.743], [9.728, 9.008, 16.52], [7.167, 7.678, 16.028], [6.426, 6.476, 22.733], [2.926, 7.73, 24.314], [8.411, 5.26, 21.122], [2.926, 2.477, 24.31], [5.308, 2.856, 18.493], [9.926, 2.479, 24.311], [3.761, 2.862, 19.983], [1.604, 0.82, 17.616], [1.172, 8.877, 24.737], [1.176, 5.064, 23.217], [10.112, 6.481, 20.668], [8.847, 2.864, 19.875], [2.929, 1.23, 22.723], [8.481, 10.486, 20.777], [3.066, 7.718, 20.91], [4.672, 3.624, 24.738], [4.966, 6.145, 18.59], [5.034, 9.878, 19.018], [9.929, 3.949, 22.924], [8.169, 1.187, 24.68], [1.052, 5.028, 21.046], [1.182, 6.436, 24.687], [1.175, 10.316, 23.209], [8.76, 8.038, 20.727], [2.931, 6.48, 22.73], [2.925, 9.204, 22.928], [9.926, 6.476, 22.733], [8.178, 6.436, 24.688], [9.744, 3.878, 17.006], [7.918, 4.577, 19.316], [6.424, 1.226, 22.724], [4.677, 8.873, 24.736], [6.427, 7.728, 24.315], [1.398, 4.791, 15.778], [8.384, 9.182, 18.555], [9.926, 7.732, 24.312], [3.513, 5.804, 20.212], [4.206, 7.946, 19.267], [6.424, 2.478, 24.308], [8.178, 5.066, 23.215], [4.676, 6.433, 24.692], [4.148, 10.021, 21.008], [3.15, 0.328, 18.765], [1.103, 5.101, 18.161], [5.897, 1.15, 19.171], [10.286, 0.64, 18.522], [5.689, 2.317, 11.888], [6.359, 7.706, 11.715], [9.064, 10.444, 17.453], [5.638, 8.127, 16.095], [4.396, 1.261, 14.264], [2.85, 3.969, 16.375], [2.12, 2.581, 17.144], [7.001, 8.759, 10.958], [0.705, 9.274, 16.027], [0.94, 8.385, 14.793], [4.92, 2.39, 15.212], [8.01, 9.174, 20.112], [8.497, 8.515, 10.489], [6.525, 9.011, 20.157], [9.345, 6.06, 18.874], [5.645, 9.212, 17.253], [0.738, 0.297, 15.749], [0.29, 4.995, 16.829], [4.875, 6.898, 16.714], [8.305, 1.069, 16.462], [9.283, 3.415, 14.395], [5.14, 8.63, 14.822], [6.357, 2.755, 14.86]]}, "structure_after_r2SCAN": {"cell_angstrom": [10.5, 10.5, 30.0], "elements": "O Si O Si O O O O O O Si O Si O O O O Si O Si O O O Si O O Si O O O O Si Si Si O O Si O Si O O O O O O O Si Si Si O Si O Si Si O Si O O O O Si O Si Si O O O O O O Si O O Hf O O O O O O O Hf O O Hf O O Hf Hf Hf Hf O O O O O Hf O O O O O Hf O Hf Hf Hf O Hf O Hf Hf O O O Hf O Hf Hf O O O O Hf O O O O O O Hf O O Hf O O Hf O O Hf Hf O O O O O O O O Al P O Al O P P O P P O O O O O P O O O O O", "tags": "10001100010110110101101110011001111100011100111000100111100001000000010011211212221112221112221121211221212112211211211221221222211222112112221111111111111111111111111111", "positions_angstrom": [[1.414, 3.132, 10.347], [8.499, 0.38, 6.48], [6.005, 5.307, 8.073], [9.253, 5.872, 7.015], [10.234, 1.714, 12.482], [7.128, 3.743, 9.776], [2.183, 1.842, 8.261], [8.112, 10.235, 7.923], [0.698, 2.908, 6.341], [6.36, 9.024, 9.518], [9.8, 2.844, 7.188], [8.333, 5.9, 10.631], [1.013, 1.896, 9.383], [5.594, 0.103, 7.454], [3.427, 3.813, 12.213], [10.165, 5.931, 16.433], [1.512, 9.627, 7.93], [5.895, 0.796, 11.267], [10.091, 1.973, 8.524], [9.148, 7.068, 9.904], [4.548, 3.903, 10.007], [7.318, 10.379, 5.468], [6.271, 1.035, 9.71], [4.93, 3.716, 11.595], [7.084, 10.188, 11.652], [7.854, 5.862, 6.183], [1.434, 7.113, 6.166], [0.611, 9.729, 12.597], [2.621, 8.107, 9.912], [1.994, 0.681, 5.901], [9.397, 4.352, 7.554], [1.653, 8.704, 13.285], [0.886, 0.716, 12.011], [1.96, 4.133, 11.508], [1.854, 7.433, 12.364], [2.336, 1.208, 12.603], [5.011, 2.874, 6.265], [5.503, 6.865, 5.965], [4.252, 7.87, 5.973], [0.181, 7.158, 10.34], [3.025, 9.453, 13.634], [0.937, 0.626, 10.387], [9.069, 6.907, 8.279], [4.816, 9.271, 5.257], [2.181, 5.534, 10.724], [4.53, 0.043, 11.731], [7.583, 4.559, 11.112], [2.5, 8.381, 8.321], [2.096, 2.129, 6.657], [8.59, 2.023, 6.458], [3.628, 0.323, 13.047], [5.71, 4.23, 5.684], [5.738, 3.947, 8.949], [1.716, 7.062, 10.799], [8.684, 3.722, 11.918], [9.892, 3.253, 12.888], [0.762, 4.133, 12.618], [1.685, 7.072, 7.786], [0.053, 6.23, 6.047], [9.991, 10.393, 6.174], [1.025, 9.971, 6.4], [6.158, 4.745, 11.934], [6.66, 10.376, 8.636], [6.28, 5.552, 6.472], [3.852, 8.416, 7.44], [5.303, 1.534, 5.383], [3.381, 3.003, 6.231], [5.571, 2.79, 7.81], [1.128, 8.597, 5.571], [4.135, 3.324, 15.092], [5.718, 0.02, 5.831], [2.946, 6.941, 5.48], [7.207, 3.215, 17.56], [8.664, 6.95, 17.385], [6.576, 8.841, 22.926], [6.065, 4.125, 19.634], [3.977, 4.182, 17.841], [6.574, 3.594, 22.927], [1.4, 7.38, 20.491], [8.326, 3.268, 24.738], [8.326, 8.519, 24.739], [4.824, 4.708, 23.22], [4.979, 1.6, 16.652], [1.32, -0.213, 21.123], [10.178, 1.136, 20.502], [10.075, 8.842, 22.922], [1.332, 0.826, 24.685], [8.324, 9.957, 23.212], [2.433, 3.913, 19.6], [3.014, 0.779, 20.658], [8.289, 2.59, 15.954], [10.078, 0.867, 22.731], [4.826, 0.826, 24.685], [3.072, 3.595, 22.928], [1.427, 2.07, 19.965], [1.842, 8.807, 17.094], [4.826, 9.956, 23.213], [7.129, 6.095, 18.398], [1.323, 3.266, 24.746], [9.874, 8.698, 16.526], [7.298, 7.356, 16.044], [6.575, 6.118, 22.736], [3.074, 7.372, 24.317], [8.566, 4.901, 21.123], [3.074, 2.119, 24.312], [5.46, 2.504, 18.499], [10.075, 2.121, 24.313], [3.909, 2.5, 19.974], [1.741, 0.5, 17.63], [1.32, 8.519, 24.74], [1.325, 4.706, 23.22], [10.255, 6.128, 20.672], [8.995, 2.511, 19.879], [3.077, 0.872, 22.725], [8.622, 10.141, 20.78], [3.218, 7.355, 20.928], [4.821, 3.266, 24.741], [5.127, 5.803, 18.611], [5.171, 9.527, 19.012], [10.078, 3.591, 22.926], [8.318, 0.829, 24.683], [1.195, 4.678, 21.049], [1.331, 6.078, 24.689], [1.324, 9.958, 23.212], [8.911, 7.7, 20.728], [3.08, 6.122, 22.733], [3.073, 8.846, 22.93], [10.074, 6.118, 22.736], [8.327, 6.078, 24.691], [9.891, 3.535, 17.021], [8.073, 4.238, 19.317], [6.573, 0.868, 22.727], [4.826, 8.516, 24.739], [6.576, 7.37, 24.317], [1.534, 4.424, 15.783], [8.528, 8.85, 18.553], [10.075, 7.374, 24.315], [3.673, 5.439, 20.246], [4.365, 7.591, 19.294], [6.573, 2.121, 24.31], [8.327, 4.708, 23.218], [4.825, 6.075, 24.695], [4.314, 9.69, 21.015], [3.282, -0.039, 18.765], [1.252, 4.758, 18.165], [6.063, 0.788, 19.131], [10.434, 0.3, 18.543], [5.663, 2.268, 11.899], [6.359, 7.709, 11.706], [9.208, 10.124, 17.465], [5.754, 7.763, 16.094], [4.512, 1.016, 14.24], [3.003, 3.654, 16.399], [2.306, 2.251, 17.185], [7.023, 8.746, 10.946], [0.825, 9.005, 15.996], [1.012, 8.178, 14.718], [5.066, 2.107, 15.209], [8.156, 8.831, 20.11], [8.513, 8.474, 10.492], [6.672, 8.661, 20.146], [9.496, 5.734, 18.877], [5.742, 8.87, 17.234], [0.844, 0.036, 15.766], [0.435, 4.653, 16.835], [5.025, 6.526, 16.735], [8.48, 0.768, 16.474], [9.339, 3.261, 14.388], [5.225, 8.228, 14.821], [6.508, 2.434, 14.854]]}, "run_times": ["melt and quench of 2 cells with the learned potential PET-MAD, 64 runs (170 atoms): 2,314 to 6,516 s each on 4 vCPUs (AMD EPYC, Intel Xeon).", "r²SCAN relaxation, 128 runs (170 atoms): 113 to 1,440 s each on 16 vCPUs (AMD EPYC, Intel Xeon).", "HSE06 single point, 3 runs (170 atoms): 576 to 967 s each on 16 vCPUs (AMD EPYC, Intel Xeon)."]}